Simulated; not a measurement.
{"title": "A matched pair for the selective deposition of Mo: MoO₂Cl₂, with tBuCOOH as the inhibitor, on Mo(110) and on Si₃N₄", "precursor": "MoO₂Cl₂ [dichlorodioxomolybdenum]", "inhibitor": "tBuCOOH [pivalic acid]", "co-reactant": "H₂ [hydrogen]", "series": ["Selective deposition: MoO₂Cl₂ [dichlorodioxomolybdenum], after each inhibitor, on two surfaces. The first is bare Mo(110), and the second is amorphous Si₃N₄ with 4.3 NH₂ and 4.3 NH per nm²"], "method": "Plane-wave PAW DFT, on periodic slabs. Learned potentials quenched any glass and proposed the poses and paths, and r²SCAN+rVV10 refined the lowest, so it gives the structures, bond lengths and charges. The other functionals' energies are single points on those structures, with hybrids only where the slab has a gap. A lower pose or path may exist, and only a few sorts of first reaction were searched. On a layer those were up to three sorts at what is left of the surface, and one attack on the inhibitor.", "known_errors": "Such calculations failed our test of whether they predict a measured selectivity. A kinetic rule, which we fixed beforehand, turned their energies into a call of growth on one surface, on the other, or with no selectivity. It was right for 22 of 50 published cases (44%), where always saying “no selectivity” is right for 25. Of the 25 selective cases it got 6 and had 3 backwards, and it called 9 of the other 25 selective. Where all the functionals agreed it was right for 19 of 38. On 24 further cases it got 11, as does that same guess. This tests the slabs, the energies and that rule together, and says nothing of any one energy's accuracy. The simpler comparisons of rates that are given here weren't tested themselves, and neither they nor the methods' agreement should be read as a forecast of whether or where a film grows. Each surface is one small, ideal patch, which is taken to stay as it is. A rate is that of the most reactive site that was found, however scarce, so a face with few such sites can seem as reactive as one with many. Steps, grain boundaries, dirt, later reactions, the precursor's decomposition in the gas and the growth of nuclei are left out, so a ratio of first steps' rates isn't a film's selectivity. This method's transition states missed our check against measurements: r²SCAN+rVV10 put 18 of 19, mostly of small molecules on silicon and metals, lower against the gas than experiments do, and was off by 0.38 eV on average (76% of their mean size, or 3.7 decades in a rate at 250 °C), and rev-vdW-DF2 by 0.30 eV (59%). A second check judged r²SCAN+rVV10's mean errors by pass marks that we fixed beforehand. Its measurements are mostly of small molecules, and its desorptions mostly of weakly bound ones, near 200 K. The 55 free-energy barriers to desorption from metals were 22% off, mostly too high, which passes, but is no better than guessing one value for all (rev-vdW-DF2 was 30% off, mostly too low, and misses). Without Au and Ag r²SCAN+rVV10's error is 32%, which would miss. The 31 on bare oxides and graphite were 18% off, which passes (rev-vdW-DF2 was 29% off, and misses). The 20 prefactors of desorption were 1.5 decades off, mostly too high, which only just passes, but is no better than guessing one value for all. The 16 free-energy barriers to a first reaction on metals were 26% off, mostly too low, which misses (rev-vdW-DF2 was 26% off, mostly too low, and misses). The 14 free-energy barriers to a layer's decomposition on metals were 51% off, mostly too high, which misses, and is no better than guessing one value for all (rev-vdW-DF2 was 50% off, and misses). The worst was four times too high, in a perfect layer that left its fragments no free site, and 3 more layers gave no value. The 10 chances that a precursor reacts at a collision were 4.2 decades off, too high in 8, which misses, and is no better than guessing one value for all (rev-vdW-DF2 was 4.0 decades off, too high in 8, and misses). About half of those references are our estimates from the dose that saturates a face, whereas the calculation is for its best site. The 12 chances that H₂ or CH₄ reacts at a collision with a metal were 1.6 decades off, too high in 12, which passes (rev-vdW-DF2 was 1.0 decades off, too high in 10, and passes). The 43 full layers' densities were 27% off, which misses. On metals the outcome was right for 42 of 43 molecules that react on heating, and 18 of 27 that leave whole, which misses. Another 5 of its slowest cases hadn't ended. No rate was checked for a precursor of Mo, Ru or Hf, on a native oxide, or for any precursor on a layer. The Si₃N₄ slab isn't in its lowest form. The values here count from the slab as it was prepared, unless they say otherwise.", "definitions": "Energies are electronic ones, in eV, with no zero-point term. A binding energy, a top and a reaction energy count from the surface and the molecule apart, and are negative where they lie lower. A reaction's top is its highest saddle, or what stands in for one, and its products may lie higher still. Its barrier is that top above the whole molecule's bound state, as it's given. No barrier was searched between that state and the gas or a path's start, so the desorption barrier is taken as the binding's size. A reaction's values are those of the site where its path was followed, and its product may lie lower at another. A table of the fastest reaction's rates takes each method's own fastest at each temperature. But on a layer each reaction's way in from the gas was followed too, and gives the top where it's the harder step. A layer's loss counts from the intact layer, with any co-reactant apart. It's that of one of the better-held molecules, so a weaker one may go sooner, and the last ones later. A method that has no value for it is given r²SCAN+rVV10's in the fates. Those and the uptakes are a freshly dosed layer's, before any co-reactant. A star marks what is bound to the surface, and ·H a molecule or ligand that has taken up a hydrogen.", "rates": {"about": "Rates are by transition-state theory, from each named method's energies on r²SCAN+rVV10's structures, with a value for each temperature. The spread is the range of the methods' logarithms. rev-vdW-DF2 and optB88-vdW are close kin, so their agreement shows little. Gases are ideal, with their translation, rigid rotation, symmetry number and spin. Calculated vibrations are r²SCAN+rVV10's harmonic ones, of the whole molecule and of the surface's light atoms that it engages. A small imaginary one counts as real, and any under 50 cm⁻¹ is raised to that. Vibrations from the clean face are r²SCAN+rVV10's harmonic ones for the same sort of state without the inhibitor, so they leave out any entropy that crowding takes. Estimated vibrations come from a rule of ours, which turns a gas's rigid motions into soft vibrations and is fitted to calculated ones, so their prefactors are only typical ones. On 919 calculated states, most of them outside that fit, it misses the free energy's thermal part by 12% on average (about 13-fold in a rate at 280 °C), and by far more with bulky ligands, so it's shifted to match a like calculated state where there is one. Every site is taken to cover 0.2 nm², to match the calculated one, to ignore its neighbours and to trap each molecule that strikes it while it's empty. Desorption follows from that by detailed balance. “At once” marks a constant over kT/h, about 10¹³ s⁻¹, where this theory fails and no spread is given. A reaction's rate is how fast an unreacted site is converted for good, if that were its only reaction. A product can fall back until its by-product leaves, or until a further step uses it up, which is assumed to take a second. Only the time that a site spends unreacted is counted, unless a reaction's note says otherwise, so a rate can exceed that step's. A reaction with no barrier, whose product lies below the bound molecule, is taken straight from the gas, with no wait as that molecule, so its rate is an upper limit. A layer's group that leaves as a molecule counts as lost only once it's in the gas. An H atom that splits off an arriving molecule on a metal is assumed not to return. The rate includes the wait for a molecule, so it can't exceed the collisions, and methods that all reach that limit may still differ on the barrier. Tunnelling, other conformers and a weakly bound molecule's free gliding are left out, so the spread isn't the whole error. These are single steps on an ideal face, and not rates of growth.", "celsius": [250, 400, 550], "pressures_Pa": {"precursor": 10, "inhibitor": 100, "co-reactant": 100}}, "surfaces": {"Mo(110)": {"is": "bare Mo(110)", "work_function_eV": {"r²SCAN+rVV10": 4.74}}, "Si₃N₄": {"is": "amorphous Si₃N₄ with 4.3 NH₂ and 4.3 NH per nm²", "note": "This is one patch of 1.2 nm² of one glass, whose sites differ from each other and from other patches'. Its top has tetrahedra that share an edge, which may be unusually reactive.", "slab's_band_edges_from_the_vacuum_eV": {"r²SCAN+rVV10": {"highest_filled": -4.53, "lowest_empty": -0.76}, "HSE06-D3(BJ)": {"highest_filled": -5.15, "lowest_empty": -0.75}}}}, "precursor_on_the_clean_surfaces": {"Mo(110)": {"cell": "1.12 nm², 64 atoms before the gas, 3×3 k-points and 540 eV", "doubts": ["Some of these results are doubtful; see the notes after them."], "whole_molecule": {"held_by": "4 bonds between its Mo and the face's Mo, 4 bonds between its O and the face's Mo and 5 bonds between its Cl and the face's Mo", "shortest_distances_Å": {"its Mo to the face's Mo": 2.39, "its O to the face's Mo": 1.91, "its Cl to the face's Mo": 2.51}, "its_most_stretched_bond": "Mo–Cl, by 27%", "bader_charge_of_the_bound_molecule_e": -2.42, "binding_energy_eV": {"r²SCAN+rVV10": -5.06, "rev-vdW-DF2": -4.54, "optB88-vdW": -4.52, "spread": "0.54 eV (11%)"}, "vibrations": "calculated", "desorption": {"log10_prefactor_per_second_at_400_C": 17.6, "log10_rate_constant_per_second": {"r²SCAN+rVV10": [-30.1, -19.5, -12.7], "rev-vdW-DF2": [-25.1, -15.5, -9.5], "optB88-vdW": [-24.9, -15.4, -9.4], "spread": [5.2, 4.1, 3.3]}}}, "fastest_reaction_by_r²SCAN+rVV10_at_400_C": {"equation": "MoO₂Cl₂ → MoO₂Cl* + Cl*", "doubts": ["Some of these results are doubtful; see the notes after them."], "sort": "scission of its Mo–Cl bond", "bader_charge_of_the_gas's_atoms_at_its_end_e": -2.71, "reaction_energy_eV": {"r²SCAN+rVV10": -5.98, "rev-vdW-DF2": -5.35, "optB88-vdW": -5.3, "spread": "0.68 eV (11%)"}, "vibrations": "calculated", "notes_on_the_results": {"doubts": ["No barrier was found on the path to its product, so its rate is an upper limit.", "Its reaction energy is that of a lower form of the product, to which no way was calculated."]}}, "other_reactions": [{"equation": "MoO₂Cl₂ → MoOCl* + O* + Cl*, in which further bonds part too", "doubts": ["Some of these results are doubtful; see the notes after them."], "r²SCAN+rVV10": {"reaction_energy_eV": -6.15}, "notes_on_the_results": {"doubts": ["Another proposed path, which might be lower, came to nothing in DFT.", "One of its bonds parts where no saddle was located, so its saddle is that of another stage.", "Bonds other than its own changed too, and the energies include that."]}}], "notes_on_the_results": {"doubts": ["The bound molecule has a bond far longer than in the gas (Mo–Cl, by 27%), so it's only loosely called whole.", "The single point of the bound molecule has a force of 0.18 eV/Å, where the run that made its structure had 0.02. That run had no spin, and the single point has moments."]}}, "Si₃N₄": "It isn't given here."}, "inhibitor_on_the_clean_surfaces": {"Mo(110)": {"cell": "1.12 nm², 64 atoms before the gas, 3×3 k-points and 540 eV", "whole_molecule": {"held_by": "1 bond between its C and the face's Mo and 4 bonds between its O and the face's Mo", "shortest_distances_Å": {"its C to the face's Mo": 2.17, "its O to the face's Mo": 2.15}, "its_most_stretched_bond": "C–O, by 20%", "bader_charge_of_the_bound_molecule_e": -1.04, "binding_energy_eV": {"r²SCAN+rVV10": -2.17, "rev-vdW-DF2": -1.87, "optB88-vdW": -1.94, "spread": "0.30 eV (14%)"}, "vibrations": "calculated", "desorption": {"log10_prefactor_per_second_at_400_C": 18.3, "log10_rate_constant_per_second": {"r²SCAN+rVV10": [-2.1, 2.5, 5.3], "rev-vdW-DF2": [0.8, 4.7, 7.1], "optB88-vdW": [0.1, 4.2, 6.8], "spread": [2.9, 2.2, 1.8]}}}, "fastest_reaction_by_r²SCAN+rVV10_at_400_C": {"equation": "tBuCOOH → C₅H₉O* + O* + H*, in which further bonds part too", "sort": "scission of its O–H bond", "lengths_at_its_top_Å": {"O–H, parting": 1.26}, "bader_charge_of_the_gas's_atoms_at_its_end_e": -2.74, "vibrations": "calculated", "log10_prefactor_per_second_at_400_C": 13.1, "notes_on_the_results": {"doubts": ["Bonds other than its own changed too, and the energies include that."]}}, "other_reactions": [{"equation": "tBuCOOH → C₅H₉O₂* + H*, by C–H scission", "doubts": ["Some of these results are doubtful; see the notes after them."], "notes_on_the_results": {"doubts": ["Its reaction energy is that of a lower form of the product, to which no way was calculated."]}}]}, "Si₃N₄": {"cell": "1.16 nm², 105 atoms before the gas, 1×1 k-points and 540 eV", "whole_molecule": {"held_by": "1 hydrogen bond between its H and the face's N and 2 hydrogen bonds between its O and the face's H", "shortest_distances_Å": {"its H to the face's N": 1.59, "its O to the face's H": 1.98}, "its_most_stretched_bond": "O–H, by 8%", "bader_charge_of_the_bound_molecule_e": -0.09, "binding_energy_eV": {"r²SCAN+rVV10": -1.08, "rev-vdW-DF2": -0.99, "optB88-vdW": -1.14, "HSE06-D3(BJ)": -1.09, "ωB97M-V": -1.02, "spread": "0.15 eV (14%)"}, "vibrations": "calculated", "desorption": {"log10_prefactor_per_second_at_400_C": 17.7, "log10_rate_constant_per_second": {"r²SCAN+rVV10": [8.1, 10.3, 11.6], "rev-vdW-DF2": [8.9, 10.9, 12.1], "optB88-vdW": [7.5, 9.8, 11.2], "HSE06-D3(BJ)": [8.0, 10.2, 11.5], "ωB97M-V": [8.7, 10.7, 11.9], "spread": [1.4, 1.1, 0.9]}}}, "fastest_reaction_by_r²SCAN+rVV10_at_400_C": {"equation": "NH₂* + tBuCOOH → O₂CtBu* + NH₃", "sort": "condensation of its O–H with the face's N–H group", "lengths_at_its_top_Å": {"O–H, parting": 2.84, "H–N, forming": 1.02, "Si–O, forming": 1.76}, "reaction_energy_with_the_by_product_in_the_gas_eV": {"r²SCAN+rVV10": -0.66, "rev-vdW-DF2": -0.59, "optB88-vdW": -0.74, "HSE06-D3(BJ)": -0.66, "ωB97M-V": -0.71, "spread": "0.15 eV (23%)"}, "the_same_with_the_product_settled_to_a_lower_form_which_the_rates_do_not_use_eV": {"r²SCAN+rVV10": -0.81, "rev-vdW-DF2": -0.72, "optB88-vdW": -0.88, "HSE06-D3(BJ)": -0.81, "ωB97M-V": -0.85, "spread": "0.16 eV (20%)"}, "desorption_barrier_of_the_by_product_eV": {"r²SCAN+rVV10": 0.42, "rev-vdW-DF2": 0.35, "optB88-vdW": 0.4, "HSE06-D3(BJ)": 0.42, "ωB97M-V": 0.41, "spread": "0.07 eV (17%)"}, "vibrations": "calculated", "log10_prefactor_per_second_at_400_C": 13.2}, "other_reactions": [{"equation": "tBuCOOH → O₂CtBu* + H*, by O–H scission, opening one of the face's Si–N bonds", "notes_on_the_results": {"doubts": ["At 400 °C its product mostly falls back."]}}]}}, "inhibitor_layers": {"Mo(110)": {"form": "a layer of C₅H₉O and O from tBuCOOH, held by C–Mo and O–Mo bonds (tBuCOOH → C₅H₉O* + O* + ½ H₂)", "doubts": ["Some of these results are doubtful; see the notes after them."], "molecules_in_the_cell": 4, "molecules_per_nm2": 2.6, "height_Å": 5.0, "bonds_to_the_face_of_its_largest_fragment": {"C–Mo": {"for_each_molecule": 2.8, "mean_Å": 2.29}, "O–Mo": {"for_each_molecule": 2.8, "mean_Å": 2.19}}, "share_of_the_face_hidden_from_above": 0.9, "widest_opening_from_above_Å": 1.4, "widest_opening_with_one_missing_Å": 4.5, "energy_of_adding_the_first_eV": {"r²SCAN+rVV10": -4.26, "rev-vdW-DF2": -3.93, "optB88-vdW": -4.0, "spread": "0.33 eV (8%)"}, "loss_by_heat": {"equation": "C₅H₉O* → C₄H₉* + CO*", "doubts": ["An acid's layer on a metal may also decompose by C–O or C–H scission, which wasn't searched, and so may go far sooner than this.", "Some of these results are doubtful; see the notes after them."], "reaction_energy_eV": {"r²SCAN+rVV10": 1.73, "rev-vdW-DF2": 1.69, "optB88-vdW": 1.71, "spread": "0.04 eV (2%)"}, "vibrations": "calculated and estimated", "log10_rate_of_crossing_its_top_per_molecule_per_second": {"r²SCAN+rVV10": [-3.0, 0.7, 3.0], "rev-vdW-DF2": [-2.4, 1.1, 3.3], "optB88-vdW": [-2.8, 0.8, 3.1], "spread": [0.6, 0.4, 0.3]}, "notes_on_the_results": {"doubts": ["By r²SCAN+rVV10 at 400 °C its product mostly falls back, so its rate of crossing is an upper limit on its decomposing by this path.", "In C₅H₉O* → C₄H₉* + CO* nothing was followed to the gas. Its products lie where the path ended, which may be far above their lowest places. So the molecule may decompose nearly as fast as it crosses that top."]}}, "loss_by_H₂": {"equation": "C₅H₉O* + H₂ → C₅H₁₀O + H*", "doubts": ["Some of these results are doubtful; see the notes after them."], "note": "Its top isn't given, as no sound one was located.", "reaction_energy_with_the_by_product_in_the_gas_eV": {"r²SCAN+rVV10": 1.87, "rev-vdW-DF2": 1.7, "optB88-vdW": 1.82, "spread": "0.17 eV (9%)"}, "the_same_with_the_product_settled_to_a_lower_form_which_the_rates_do_not_use_eV": {"r²SCAN+rVV10": 1.71, "rev-vdW-DF2": 1.55, "optB88-vdW": 1.67, "spread": "0.16 eV (9%)"}, "vibrations": "calculated", "notes_on_the_results": {"doubts": ["One of its bonds parts where no saddle was located, so its saddle is that of another stage.", "The layer is crowded, in that its weakest molecule gains 0.5 eV less than a lone one in r²SCAN+rVV10. Any one molecule's loss can relieve that, so a fast loss may only thin the layer."]}}, "notes_on_the_results": {"doubts": ["A lone molecule's first product reacted further as DFT relaxed it, and the layer is of what it became. In a crowded layer that might not happen."]}}, "Si₃N₄": {"form": "a layer of C₅H₉O₂ from tBuCOOH, held by O–Si bonds, in place of some of the face's NH₂ (tBuCOOH + NH₂* → C₅H₉O₂* + NH₃)", "molecules_in_the_cell": 4, "molecules_per_nm2": 3.4, "height_Å": 4.2, "bonds_to_the_face": {"O–Si": {"for_each_molecule": 1.0, "mean_Å": 1.69}}, "hydrogen_bonds": {"the face's N–H to its O": {"for_each_molecule": 0.5, "mean_Å": 2.23}}, "share_of_the_face_hidden_from_above": 0.94, "widest_opening_from_above_Å": 0.9, "widest_opening_with_one_missing_Å": 4.2, "face's_protons_left_in_the_cell": {"N–H": 7}, "energy_of_adding_the_first_eV": {"r²SCAN+rVV10": -0.86, "rev-vdW-DF2": -0.8, "optB88-vdW": -0.97, "HSE06-D3(BJ)": -0.87, "ωB97M-V": -0.93, "spread": "0.17 eV (20%)"}, "loss_by_heat": {"equation": "C₅H₉O₂* + H* → tBuCOOH", "doubts": ["Some of these results are doubtful; see the notes after them."], "reaction_energy_with_the_by_product_in_the_gas_eV": {"r²SCAN+rVV10": 3.91, "rev-vdW-DF2": 3.59, "optB88-vdW": 3.92, "HSE06-D3(BJ)": 3.92, "ωB97M-V": 4.08, "spread": "0.49 eV (13%)"}, "vibrations": "calculated", "log10_rate_per_molecule_per_second": {"r²SCAN+rVV10": [-17.7, -10.0, -5.6], "rev-vdW-DF2": [-14.9, -8.3, -4.3], "optB88-vdW": [-17.9, -9.7, -4.8], "HSE06-D3(BJ)": [-17.9, -10.2, -5.7], "ωB97M-V": [-19.4, -10.9, -5.9], "spread": [4.5, 2.6, 1.6]}, "notes_on_the_results": {"doubts": ["One of its bonds parts where no saddle was located, so its saddle is that of another stage.", "The layer is crowded, in that its weakest molecule gains 0.5 eV less than a lone one in r²SCAN+rVV10. Any one molecule's loss can relieve that, so a fast loss may only thin the layer."]}}, "loss_by_H₂": {"equation": "C₅H₉O₂* + H₂ → tBuCOOH + H*", "doubts": ["Some of these results are doubtful; see the notes after them."], "reaction_energy_with_the_by_product_in_the_gas_eV": {"r²SCAN+rVV10": 1.18, "rev-vdW-DF2": 1.03, "optB88-vdW": 1.32, "HSE06-D3(BJ)": 1.04, "ωB97M-V": 1.27, "spread": "0.29 eV (25%)"}, "vibrations": "calculated", "notes_on_the_results": {"doubts": ["This is of H₂'s binding. No bound state of the whole molecule was found.", "The layer is crowded, in that its weakest molecule gains 0.5 eV less than a lone one in r²SCAN+rVV10. Any one molecule's loss can relieve that, so a fast loss may only thin the layer."]}}}}, "precursor_on_a_full_layer": {"Mo(110)": {"note": "These take the layer as given, though r²SCAN+rVV10 doesn't show it to stay at 400 or 550 °C.", "cell": "1.54 nm², with 152 atoms in the slab and its layer, 2×2 k-points and a cutoff of 540 eV", "whole_molecule": {"held_by": "no bond or hydrogen bond, going by distances", "shortest_distances_Å": {"its Mo to an inhibitor's H": 2.97}, "height_of_its_Mo_above_the_undisturbed_layer's_highest_heavy_atom_Å": 1.9, "bader_charge_of_the_bound_molecule_e": -0.23, "binding_energy_eV": {"r²SCAN+rVV10": -0.48, "rev-vdW-DF2": -0.35, "optB88-vdW": -0.53, "spread": "0.18 eV (38%)"}, "vibrations": "estimated", "desorption": {"log10_rate_constant_per_second": {"r²SCAN+rVV10": ["at once", "at once", "at once"], "rev-vdW-DF2": ["at once", "at once", "at once"], "optB88-vdW": [12.7, "at once", "at once"]}}}, "other_reactions": [{"equation": "MoO₂Cl₂ → its products* (Mo–Cl parted)", "doubts": ["Some of these results are doubtful; see the notes after them."], "r²SCAN+rVV10": {"reaction_energy_eV": -1.41}, "notes_on_the_results": {"doubts": ["No barrier was found.", "At 400 °C its product mostly falls back.", "That nothing hinders its way from the gas is the learned potential's finding alone."]}}], "notes_on_the_results": {"doubts": ["The whole precursor binds more strongly once it has entered between the inhibitors, which is listed as a reaction."]}}}, "precursor_on_a_layer_with_one_molecule_missing": {"Mo(110)": {"note": "These take the layer as given, though r²SCAN+rVV10 doesn't show it to stay at 400 or 550 °C.", "cell": "1.54 nm², with 136 atoms in the slab and its layer, 2×2 k-points and a cutoff of 540 eV", "not_searched": ["No further reaction was searched, since in the learned potential the precursor reacts freely with the face itself."], "whole_molecule": {"held_by": "bonding of its Mo to the face's Mo, bonding of its O to the face's Mo and bonding of its Cl to the face's Mo", "shortest_distances_Å": {"its Mo to the face's Mo": 2.69, "its O to the face's Mo": 2.02}, "height_of_its_Mo_above_the_undisturbed_layer's_highest_heavy_atom_Å": -1.7, "bader_charge_of_the_bound_molecule_e": -1.66, "binding_energy_eV": {"r²SCAN+rVV10": -4.23, "rev-vdW-DF2": -3.79, "optB88-vdW": -3.83, "spread": "0.44 eV (10%)"}, "vibrations": "estimated", "desorption": {"log10_prefactor_per_second_at_400_C": 18.2, "log10_rate_constant_per_second": {"r²SCAN+rVV10": [-21.5, -12.6, -7.1], "rev-vdW-DF2": [-17.2, -9.3, -4.3], "optB88-vdW": [-17.6, -9.6, -4.6], "spread": [4.3, 3.3, 2.8]}}}, "fastest_reaction_by_r²SCAN+rVV10_at_400_C": {"equation": "MoO₂Cl₂ → MoO₂Cl* + Cl*", "doubts": ["Some of these results are doubtful; see the notes after them."], "sort": "scission of its Mo–Cl bond", "reaction_energy_eV": {"r²SCAN+rVV10": -4.9, "rev-vdW-DF2": -4.44, "optB88-vdW": -4.46, "spread": "0.46 eV (9%)"}, "vibrations": "from the clean face and estimated", "notes_on_the_results": {"doubts": ["No barrier was found on the path to its product, so its rate is an upper limit.", "That nothing hinders its way from the gas is the learned potential's finding alone."]}}, "other_reactions": [{"equation": "MoO₂Cl₂ → its products* (Mo–Cl parted)", "doubts": ["Some of these results are doubtful; see the notes after them."], "r²SCAN+rVV10": {"reaction_energy_eV": -5.11}, "notes_on_the_results": {"doubts": ["No barrier was found.", "That nothing hinders its way from the gas is the learned potential's finding alone."]}}]}, "Si₃N₄": {"cell": "1.16 nm², with 144 atoms in the slab and its layer, 1×1 k-points and a cutoff of 540 eV", "whole_molecule": {"held_by": "bonding of its Mo to the face's N and hydrogen bonding of its O to the face's H", "shortest_distances_Å": {"its O to the face's H": 2.0, "its Mo to the face's N": 2.34}, "height_of_its_Mo_above_the_undisturbed_layer's_highest_heavy_atom_Å": -2.3, "bader_charge_of_the_bound_molecule_e": -0.19, "binding_energy_eV": {"r²SCAN+rVV10": -1.04, "rev-vdW-DF2": -0.83, "optB88-vdW": -1.11, "HSE06-D3(BJ)": -1.16, "spread": "0.33 eV (32%)"}, "vibrations": "estimated", "desorption": {"log10_prefactor_per_second_at_400_C": 19.0, "log10_rate_constant_per_second": {"r²SCAN+rVV10": [9.1, 11.3, 12.7], "rev-vdW-DF2": [11.1, 12.9, "at once"], "optB88-vdW": [8.4, 10.8, 12.3], "HSE06-D3(BJ)": [7.9, 10.4, 11.9], "spread": [3.2, 2.5, null]}}}, "fastest_reaction_by_r²SCAN+rVV10_at_400_C": {"equation": "N–H* + MoO₂Cl₂ → N–MoO₂Cl* + HCl", "sort": "exchange of its Cl with the face's N–H", "lengths_at_its_top_Å": {"N–H, parting": 1.58, "Mo–Cl, parting": 3.56, "Mo–N, forming": 2.11}, "reaction_energy_with_the_by_product_in_the_gas_eV": {"r²SCAN+rVV10": 0.19, "rev-vdW-DF2": 0.26, "optB88-vdW": 0.09, "HSE06-D3(BJ)": -0.06, "spread": "0.32 eV (168%)"}, "desorption_barrier_of_the_by_product_eV": "The products lie under 0.1 eV higher apart than where the path ended, which may be a strained state.", "vibrations": "calculated and estimated", "log10_prefactor_per_second_at_400_C": 13.2}}}, "comparison": {"about": "These are calculated steps on ideal slabs, and no forecast of whether or where a film grows, even where the methods agree. A rule that we built on such steps called 22 of 50 published cases of selective deposition rightly (44%), where always saying “no selectivity” gets 25. What follows comes from the same states as the rates above. The precursor's uptake is how often an empty site gains it for at least a second. Where the bound molecule stays that long, every collision is assumed to count, less any that a calculated saddle before that state turns back. Otherwise it's the collisions times the chance of its likeliest reaction that leaves its central atom there. It has a range where a product can fall back or carry that atom off, or where the whole molecule, if it ignored its neighbours, would fill most sites but leaves within a second, as the further step that uses that state up takes a second or no time. Where r²SCAN+rVV10 has a by-product leave within that second, its calculated exit is the further step, and gives no range. By our own criterion the inhibitor stays where a lone molecule takes the layer's form within 100 s at 100 Pa, and then can't return to the gas within a second. A form that loses an H to a metal, or an acidic one to a bare metallic nitride's N or a metal's adsorbed O (whose hop to the metal is assumed), stays instead unless it's over 0.2 eV uphill in free energy, with that H adsorbed or gone as H₂ at 0.1 Pa, and always where we lack the H's energy. The layer is then taken to be complete, unless heat removes one of its molecules, or takes one over the top of a scission on a metal (other than a β hydrogen's), within a second, which may only thin it, and the precursor then has no rate. Nor has it where a form that wouldn't last crosses such a top, or loses one of two fragments other than H, sooner than it returns to the gas. Otherwise, where no form stays the surface is taken to be clean, though a few molecules may still break there, and where only another form does, whose layer wasn't calculated, the precursor has no rate. A layer is full by our own cut-off on what a further molecule gains, and a missing molecule's site is as it was before the inhibitor came. Further bonds, cross-links and reactions of a molecule's leftover ligands are left out, and only a few sorts of loss were searched. A form that has given off a by-product is assumed not to return, though on a hydroxylated oxide it might, by taking a neighbouring OH's proton.", "the_inhibitor's_fate": {"Mo(110)": {"note": "These leave out a possible way of decomposing, which wasn't searched.", "r²SCAN+rVV10": ["stays as fragments", "may decompose", "thins or decomposes"], "rev-vdW-DF2": ["stays as fragments", "may decompose", "thins or decomposes"], "optB88-vdW": ["stays as fragments", "may decompose", "thins or decomposes"]}, "Si₃N₄": {"r²SCAN+rVV10": ["stays", "stays", "stays"], "rev-vdW-DF2": ["stays", "stays", "stays"], "optB88-vdW": ["stays", "stays", "stays"], "HSE06-D3(BJ)": ["stays", "stays", "stays"], "ωB97M-V": ["stays", "stays", "stays"]}}, "at_400_C": {"the inhibitor": "By r²SCAN+rVV10, on Mo(110) the inhibitor may decompose, and on Si₃N₄ it stays. On Mo(110) heat breaks up a better-held molecule of the layer in very roughly 10^-1 s (C₅H₉O* → C₄H₉* + CO*, +1.7 eV), though its fragments lie so high, where its path ended, that they would nearly always rejoin. What that leaves can differ from the calculated gap. On Mo(110) the layer is of what a lone molecule went on to become (tBuCOOH → C₅H₉O* + O* + ½ H₂) after scission of its O–H bond, which might not happen in a crowd."}}, "run_times": {"about": "Measured hours of all the calculations that this pair draws on, most of which other records share. A card is a GPU.", "programs": ["dft", "dft", "PET-MAD-S 1.6.0", "simple-dftd3 1.7"], "r²SCAN+rVV10": {"core_hours": 1833.58}, "rev-vdW-DF2": {"core_hours": 268.11}, "optB88-vdW": {"core_hours": 241.42}, "HSE06-D3(BJ)": {"core_hours": 4.52, "card_hours": 0.18}, "ωB97M-V": {"core_hours": 22.98, "card_hours": 0.18}, "searches, and other runs": {"core_hours": 650.93, "card_hours": 0.21}}}